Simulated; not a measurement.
{"formula": "TaNbMn2", "space_group": "P4/mmm", "property": "surface energy and work function", "of": {"face": "(1 0 0)", "terminations": ["2 Mn, with TaNb at 1.52 Å beneath it as cut", "TaNb, with 2 Mn at 1.52 Å beneath it as cut"]}, "method": {"name": "r²SCAN on a slab", "program": "dft", "known_error": "In our r²SCAN tests, work functions were 0.2 eV too low on average and up to 0.7 (37 faces of 16 crystals), and five elements' mean surface energies within 21% of measurement; compounds' are untested."}, "notes": ["The slab has no spin, so any moment that Mn would take up at the face is left out.", "The surface stress is rough: in our test on one face of a metal, it went from 0.8 to 1.9 N/m with the mesh and the thickness.", "The slab's two sides differ, so its energy and stress are their means, and any pair of numbers is in the order of the terminations.", "The slab is bare and stoichiometric. A learned potential (PET-OMat) chose its cut and starting positions, from which r²SCAN relaxed it, with its middle held. A reconstruction may have been missed, and no other thickness was tried.", "The values leave out spin–orbit coupling."], "values": {"mean_surface_energy_J_per_m2": 3.76, "work_function_eV": [3.83, 4.41], "mean_tensile_surface_stress_averaged_over_directions_N_per_m": 2.5, "outer_atoms_move_out_from_slab_middle_A": [{"Mn": -0.24}, {"Ta": -0.12, "Nb": -0.04}]}, "structure": {"cell": {"a": 3.047, "c": 6.098}, "sites": [["Ta", "1a", 0, 0, 0], ["Nb", "1b", 0, 0, 0.5], ["Mn", "2h", 0.5, 0.5, 0.2495]], "relaxed_in": "r²SCAN", "starting_structure": "a calculated one from the Alexandria database", "slab": {"atoms": 20, "thickness_A": 15.2, "surface_cell": {"a": 3.05, "b": 6.1, "gamma": 90.0}}}, "ground_state": {"method": "r²SCAN", "program": "dft", "energy_above_hull_meV_per_atom": 25, "magnetic_order": "none"}, "notes_on_the_results": {"notes": ["The cut breaks 21.5 Nb–Mn (2.64 Å), 21.5 Ta–Mn (2.64 Å), 10.8 Mn–Mn (3.05 Å), 5.4 Nb–Nb (3.05 Å) and 5.4 Ta–Ta (3.05 Å) bonds per nm², for the two new faces together.", "Another cut of this face gives 3.62 J/m²."]}, "run_times": {"this_property": ["The learned potential PET-OMat, first guess at the structure, which DFT may not use (4 atoms): 11 s on 4 vCPUs (AMD EPYC).", "The learned potential PET-OMat, screening and relaxations of candidate slabs, 3 runs (at most 112 atoms): from 29 s (1 face) to 1.8 min (14 faces) on 16 vCPUs (AMD EPYC), summing to 2.8 min.", "r²SCAN relaxation in a fixed cell, 4 runs (cell with vacuum): from 26 s (40 atoms, 36 k-points, 7 steps) to 1.7 min (20 atoms, 72 k-points, 6 steps) on 16 vCPUs, summing to 3.9 min.", "r²SCAN single point, 3 runs (cell with vacuum): from 23 s (20 atoms, 162 k-points) to 2.1 min (28 atoms, 126 k-points) on 16 vCPUs, summing to 3.5 min.", "r²SCAN single point, 5 runs: from 23 s (4 atoms, 3,564 k-points) to 78 s (12 atoms, 324 k-points, cell with vacuum) on 4 vCPUs (Intel Xeon), summing to 4.3 min.", "Together these used 3.0 vCPU-hours.", "These runs were for 4 cuts of its faces together."]}}